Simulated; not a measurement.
{"formula": "Sr2CuAuAs2", "space_group": "P-6m2", "property": "orbital make-up of the electronic states", "method": {"name": "r²SCAN, with Löwdin's projections of the states", "program": "our DFT code", "known_error": "In our tests on 61 crystals, our DFT code and VASP agreed within 0.05 eV on a centre and 1 point on a share nine times in ten, but another choice of orbitals often changes a share by 10 to 60% of itself, and typically moves a centre by 0.1 eV, or by 0.3 for an early metal's d and 0.7 for a metal's p."}, "notes": ["Our DFT code projects the states on free atoms' orbitals, made orthogonal by Löwdin's method, and our own script averages over energy, so counts and shares are approximate.", "A shell's centre is the mean energy of the middle 80% of its filled states, over all its element's atoms, and its marks are the means around their 10% and 90% points. Its count includes its share of the bonds, so a formally empty shell has one too.", "Energies are from the Fermi level, and states are counted down to −12 eV, or −17 for As 4s and As 4p. A shell may have gaps between its marks, so its centre is a mean and needn't be a level. Weight in a distant band can pull a mark far out, and the centre too.", "Densities of states are of both spins, and are converged to about 5%, except beside narrow peaks and in dips. Those at the Fermi level are averaged over about 0.1 eV, so beside a steep edge they take in its tail.", "The rest of the states lies in shells that aren't named, such as most elements' outer s, or in no orbital, as between the atoms. Most metals' empty p shells aren't projected on, so their neighbours' counts and shares take in part of that weight.", "The empty d shell of Sr is projected on for the shares, and not for the counts.", "The d shell of Sr is wide enough to take in part of the neighbours' states, so its weight at the Fermi level can be too high.", "These states are calculated without spin–orbit coupling, which would split Au 5d."], "structure": {"cell": {"a": 4.388, "c": 8.526}, "sites": [["Sr", "2g", 0, 0, 0.2473], ["Cu", "1c", "1/3", "2/3", 0], ["Au", "1f", "2/3", "1/3", 0.5], ["As", "1d", "1/3", "2/3", 0.5], ["As", "1e", "2/3", "1/3", 0]], "relaxed_in": "r²SCAN", "starting_structure": "a calculated one from the Open Quantum Materials Database"}, "values": {"filled_shells": {"Cu 3d": {"electrons_per_atom": 9.8, "centre_eV": -3.44, "lower_mark_eV": -4.2, "upper_mark_eV": -2.5}, "Au 5d": {"electrons_per_atom": 9.6, "centre_eV": -5.62, "lower_mark_eV": -6.7, "upper_mark_eV": -3.9}, "As 4s": {"electrons_per_atom": 1.8, "centre_eV": -11.7, "lower_mark_eV": -12.4, "upper_mark_eV": -7.5}, "As 4p": {"electrons_per_atom": 4.6, "centre_eV": -3.37, "lower_mark_eV": -6.3, "upper_mark_eV": -1.7}}, "states_at_the_fermi_level_per_eV_per_atom": 0.019, "mean_states_per_eV_per_atom_in_ranges_from_the_fermi_level": {"−1.5 to 0 eV": 0.1, "−0.3 to 0 eV": 0.024, "0 to 0.3 eV": 0.11, "0 to 1.5 eV": 0.44}, "shares_at_the_fermi_level_percent": {"As 4p": 43, "Sr 4d": 30, "Au 5d": 11, "Cu 3d": 3, "As 4s": 1, "the rest": 13}, "states_at_the_fermi_level_per_eV_per_atom_of_its_element": {"Sr 4d": 0.017, "Cu 3d": 0.003, "Au 5d": 0.013, "As 4s": 0.0, "As 4p": 0.025}}, "ground_state": {"method": "r²SCAN", "program": "our DFT code", "energy_above_hull_meV_per_atom": 21, "magnetic_order": "none"}, "notes_on_the_results": {"notes": ["Within 1.5 eV of the Fermi level the density of states, per eV and atom and averaged over about 0.1 eV, is highest (0.72) at +0.55 eV. It stays above half of that from +0.33 to +1.38 eV. Within 1.5 eV of the Fermi level it is lowest (0.013) at −0.05 eV."]}, "run_times": {"this_property": ["Our DFT code, r²SCAN single point with density of states, 2 runs (6 atoms, 324 k-points, 2,312-point k-mesh for the density of states): 52 to 66 s each on 4 vCPUs (AMD EPYC).", "Of these, the runs added for the analysis of the shells (methods run: r²SCAN) used 3.5 vCPU-minutes.", "Of these, the runs added for the analysis of the Fermi level (methods run: r²SCAN) used 4.4 vCPU-minutes.", "A calculation may also rest on runs that weren't added for it."]}}